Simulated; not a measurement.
{"fragment": "N(CH3)2", "formula": "C2H6N", "covered_by": "N*, 9 in the cell, or 5.9 a nm²", "face": "NbSi₂(10-12)", "about": "Part of a network of reactions for the thermal atomic layer deposition of NbSi2 on itself. The slab was cut from the crystal at rev-vdW-DF2's lattice (a = 4.810, c = 6.607 Å), and is 7.6 Å thick, with its lowest 52% of atoms held and Si outermost. In rev-vdW-DF2 it had the lowest surface energy, by only 1 to 3%, of 24 endings of 6 low-index faces that aren't polar, each in its smallest cell, at chemical potentials midway between those of the film's equilibria with its two neighbouring solids. In rev-vdW-DF2's tests of this slab with Cl, CO and an adatom, a finer k-mesh than the energies' moved an energy of adsorption by up to 0.006 eV (0.5%), a wider cell (where the site was the same) by 0.01 eV (1.0%), and more held layers by 0.03 eV (2.5%), where the percentages are of those energies' mean size.", "method": "Plane-wave PAW DFT in our DFT code. rev-vdW-DF2 made the structures and vibrations, from starts that learned potentials proposed, and r²SCAN+rVV10, optB88-vdW and RPBE are single points on those structures. optB88-vdW is close kin to rev-vdW-DF2, so their agreement shows little. RPBE has no dispersion, so it binds large fragments too weakly, to the slab and to each other. A star marks what is adsorbed. Energies are electronic, with no zero-point energy unless they say so. PET-MAD ran with D3 dispersion. The slab is Nb27Si60, with its lowest 45 atoms held, in a cell of 1.53 nm² by 25 Å, with a dipole correction. Its k-mesh is 2×2 shifted for structures and 3×3 shifted for energies, which are extrapolated from a Gaussian smearing of 0.2 eV. Each energy had a search for lower electronic states. rev-vdW-DF2's also tested for a magnet, and the other methods have spin only where it found one. In a bond or a structure the slab's atoms are marked (s) and the layer's (l), and z is from the slab's highest atom under the layer alone. Atoms count as bonded within 1.22 times the sum of their covalent radii plus 0.1 Å, and hollows of different stacking aren't told apart. Wavenumbers are with the slab held still, so by the reduced mass the stretch of a bond to one of its atoms is too low, by up to about half where that atom is much the lighter. The layer is held still too, so the stretch of a heavy atom's bond to one of its light atoms can be several times too low. The layer's copies are spectators, and whatever the equation names is added to them. Every structure has that same count, which stay whole on the slab but are arranged anew, and its energy is taken against the layer alone, as its own search arranged it, which needn't be the lowest way. What is added can squeeze the spectators into the rest of a small cell, which can cost more than on a wide face at this coverage. Only a metal atom that is added, bare or in a complex, may bond to spectators, and not if one of its ligands is their like. Any other bond to one counts as another species, and so as another step. Whether such a layer would form, or last at a process's temperature, isn't tested here.", "the_layer_alone_in_rev-vdW-DF2": {"copies_by_their_bonds": {"N to 2 Nb and 1 Si": 4, "N to 1 Nb and 2 Si": 3, "N to 1 Nb and 3 Si": 2}, "it_rebuilds_the_face": "It moves atoms of the slab by up to about 1.0 Å."}, "known_errors": ["Against 9 binding energies of H, O and small molecules on Ru, Rh and Ir, derived from measurements, the mean absolute error was 0.33 eV (29% of the mean size) in rev-vdW-DF2, 0.49 (43%) in r²SCAN+rVV10, 0.33 (29%) in optB88-vdW and 0.29 (25%) in RPBE. In rev-vdW-DF2, all of them were too strong. RPBE's error is mostly that of NH₃ and two alkanes, which it binds too weakly or not at all. In rev-vdW-DF2, 7 differences between them of over 0.2 eV (0.61 on average) were 25% off, and 100% had the right sign. So rev-vdW-DF2 missed our pass mark (0.2 eV and 25%, with differences under 50% off and 85% right in sign). Trends between faces are barely tested. No measured case had a halogen, a precursor or a large ligand, or was on Mo or a compound.", "That check is of clean faces. Among spectators only two values were checked, water's binding among O on Ru and CO's barrier to burning among O on Rh (with 0.44 of a layer, against the measured 0.5), and the mean absolute error was 0.18 eV (20% of the mean size) in rev-vdW-DF2, 0.33 (37%) in r²SCAN+rVV10, 0.18 (21%) in optB88-vdW and 0.27 (30%) in RPBE. These are too few for a pass.", "A lower arrangement may exist. A fragment that is no step's reactant has seldom had such a start.", "Of 161 random states and tops on covered faces, a search twice as long from another seed found one lower by over 0.1 eV for 29 (18%), by 1.12 eV at most, and only a higher one for 25. It found one for 1 of the 2 that had none.", "In 14 random cases with no spin in the narrower cells, VASP's r²SCAN+rVV10 gave the saddles' heights over their two ends within 0.008 eV of this program's on average (1.0% of their mean size), and 0.04 eV at worst."], "search": "The learned potential PET-MAD relaxed 118 starts, and then 64 changes to the lowest. Some were set aside, as it broke up (3 starts); one of the slab's atoms left its site (1 start); it bonded to a spectator (1 start). Another learned potential relaxed the lowest again. DFT relaxed 5 of the proposed structures.", "reaction": "2 CH4(g) + NH3(g) → N(CH3)2* + 2.5 H2(g)", "its_energy_eV": {"covered": {"rev-vdW-DF2": 0.53, "r²SCAN+rVV10": 0.64, "optB88-vdW": 0.47, "RPBE": 1.82, "range": "1.35 eV, 156% of their mean size (0.17 eV without RPBE)", "signs": "agree"}, "clean": {"rev-vdW-DF2": 0.54, "r²SCAN+rVV10": 0.69, "optB88-vdW": 0.5, "RPBE": 1.75}}, "rise_from_the_clean_face_eV": {"rev-vdW-DF2": -0.01, "r²SCAN+rVV10": -0.05, "optB88-vdW": -0.03, "RPBE": 0.07, "range": "0.12 eV, of values near zero (0.04 eV without RPBE)", "signs": "differ, but only by RPBE's"}, "in_rev-vdW-DF2": {"bonded": "N to 1 Nb and 1 Si", "bonded_on_the_clean_face": "N to 1 Nb and 1 Si", "bonds_to_the_slab_Å": {"N5–Si(s)": [1.8], "N5–Nb(s)": [2.49]}, "own_bonds_Å": {"C1–H2": 1.1, "C1–H3": 1.1, "C1–H4": 1.1, "C1–N5": 1.48, "N5–C6": 1.48, "C6–H7": 1.1, "C6–H8": 1.1, "C6–H9": 1.09}, "bader_charge_e": -0.69, "bader_charges_e": {"C1": 0.3, "H2": 0.02, "H3": 0.01, "H4": 0.01, "N5": -1.4, "C6": 0.31, "H7": 0.0, "H8": 0.02, "H9": 0.04}, "work_function_eV": {"the_layer_alone": 4.83, "with_it": 4.43}, "wavenumbers_cm-1": "108 145 192 242 258 283 296 400 524 897 1013 1073 1099 1124 1208 1382 1409 1416 1430 1435 1448 2906 2909 2972 2985 3023 3063", "to_the_nearest_spectators_Å": ["H9–N(l) 2.47", "C6–N(l) 2.92", "H2–N(l) 3.02"], "structure_Å": "C1 0.00 0.00 1.59; H2 0.33 -0.86 0.99; H3 0.87 0.42 2.12; H4 -0.74 -0.35 2.33; N5 -0.59 1.04 0.72; C6 -1.09 2.14 1.57; H7 -1.85 1.76 2.28; H8 -0.26 2.58 2.13; H9 -1.54 2.94 0.96; Nb(s) 0.73 1.72 -1.27; Si(s) -1.67 0.38 -0.57; N(l) -2.36 4.48 -0.78; N(l) 0.73 3.45 -0.30; N(l) 3.01 -1.46 -0.27"}, "notes_on_the_results": {"doubts": ["N(CH3)2*, with the layer, moves an atom of the slab by about 1.05 Å, so it doesn't simply lie on the face as that was cut."]}, "run_times": ["a search for a fragment's layers with the learned potential PET-MAD (111 atoms): 4,624 s on 16 vCPUs (AMD EPYC).", "anneals by molecular dynamics, and relaxations with a learned potential, and not DFT (96 atoms): 136 s on one shared H100.", "relaxations with a learned potential, and not DFT, 2 runs (96 to 105 atoms): 2 s each on one shared H100.", "rev-vdW-DF2 relaxation of a slab in our DFT code, 10 runs (96 to 105 atoms): 61 to 375 s each on 16 vCPUs (AMD EPYC, Intel Xeon).", "rev-vdW-DF2 single point on a slab in our DFT code, with a search for lower electronic states, 4 runs (96 to 105 atoms): 32 to 508 s each on 16 vCPUs (AMD EPYC, Intel Xeon).", "a search for a fragment's poses with the learned potential PET-MAD (96 atoms): 576 s on 16 vCPUs (AMD EPYC).", "a search for a fragment's poses among spectators with the learned potential PET-MAD (105 atoms): 1,122 s on 16 vCPUs (Intel Xeon).", "r²SCAN+rVV10 single point on a slab in our DFT code, with a search for lower electronic states, 2 runs (96 to 105 atoms): 160 to 168 s each on 16 vCPUs (AMD EPYC).", "optB88-vdW single point on a slab in our DFT code, with a search for lower electronic states, 2 runs (96 to 105 atoms): 45 to 66 s each on 16 vCPUs (AMD EPYC).", "RPBE single point on a slab in our DFT code, with a search for lower electronic states, 2 runs (96 to 105 atoms): 42 to 93 s each on 16 vCPUs (AMD EPYC, Intel Xeon).", "rev-vdW-DF2 force constants of an adsorbate by finite differences in our DFT code, 2 runs (105 atoms): 537 to 670 s each on 16 vCPUs (AMD EPYC, Intel Xeon)."]}